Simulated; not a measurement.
{"series": "Monolayers of SnS's type, with Si and X above, Si and Se below", "what_changes": "the element X", "about": "These values are gathered from the members' own records, and the series may have further members that aren't given here. A pair of members is compared in the methods that have both. The methods disagree on it if two put it in opposite orders, each by more than any stated margin, and it's otherwise too close to tell if one is within that margin. Signs are counted likewise. A percentage is null where the mean size is within the margin. Agreement between methods doesn't show that they're right.", "quantities": [{"quantity": "the size of the polarisation along x, in pC/m", "methods_and_checks": ["Plane-wave PAW DFT in VASP, for free-standing layers with static nuclei, each in its method's own structure. Any values in HSE06 or the RPA are instead single points on the r²SCAN+rVV10 structures. Each layer's type of structure is assumed, and it may never have been made in that form. The layer has two puckered planes, in a rectangular cell of 4 atoms. Its polar shift is the metals' along x (armchair), against the chalcogens that they face across the layer. The barrier is the top of the path over the polar form, with that form's lattice held. A free lattice could instead turn its polar axis by way of the form with the shift along the diagonal, which lies far lower. Polarisations, energies and gaps weren't checked against measurements. r²SCAN+rVV10's polar displacements are 21% off those measured in bulk crystals."], "members": [{"member": "SiSe", "note": "In r²SCAN+rVV10, r²SCAN, PBEsol and LDA another form lies lower. In PBEsol and LDA its energies are single points with 20×20 k-points, which is finer than in most cases. Its own record lists a doubt.", "r²SCAN+rVV10": 600.0, "r²SCAN": 602.0, "PBEsol": 372.0, "LDA": 372.0, "HSE06": 597.0}, {"member": "Si₂SSe (Si and S above, Si and Se below)", "note": "In r²SCAN+rVV10, r²SCAN, PBEsol and LDA another form lies lower. In PBEsol and LDA its energies are single points with 20×20 k-points, which is finer than in most cases. Its own record lists a doubt.", "r²SCAN+rVV10": 621.0, "r²SCAN": 622.0, "HSE06": 620.0}], "agreement": {"margin": 2.0, "all methods": {"on_each_member's_sign": {"agree": 2, "disagree": 0}, "on_each_pair's_order": {"agree": 1, "disagree": 0}}, "r²SCAN against r²SCAN+rVV10": {"on_each_member's_sign": {"agree": 2, "disagree": 0}, "on_each_pair's_order": {"agree": 1, "disagree": 0}, "mean_difference": 1.5, "mean_absolute_difference_as_percent_of_the_mean_size": 0.2, "mean_absolute_difference_in_changes_between_members_as_percent_of_their_mean_size": 4.8}, "HSE06 against r²SCAN+rVV10": {"on_each_member's_sign": {"agree": 2, "disagree": 0}, "on_each_pair's_order": {"agree": 1, "disagree": 0}, "mean_difference": -2.0, "mean_absolute_difference_as_percent_of_the_mean_size": 0.3, "mean_absolute_difference_in_changes_between_members_as_percent_of_their_mean_size": 9.5}}}, {"quantity": "the barrier to uniform reversal with the lattice held, in meV per cell", "methods_and_checks": ["Plane-wave PAW DFT in VASP, for free-standing layers with static nuclei, each in its method's own structure. Any values in HSE06 or the RPA are instead single points on the r²SCAN+rVV10 structures. Each layer's type of structure is assumed, and it may never have been made in that form. The layer has two puckered planes, in a rectangular cell of 4 atoms. Its polar shift is the metals' along x (armchair), against the chalcogens that they face across the layer. The barrier is the top of the path over the polar form, with that form's lattice held. A free lattice could instead turn its polar axis by way of the form with the shift along the diagonal, which lies far lower. Polarisations, energies and gaps weren't checked against measurements. r²SCAN+rVV10's polar displacements are 21% off those measured in bulk crystals."], "members": [{"member": "SiSe", "note": "In r²SCAN+rVV10, r²SCAN, PBEsol and LDA another form lies lower. In PBEsol and LDA its energies are single points with 20×20 k-points, which is finer than in most cases. Its own record lists a doubt.", "r²SCAN+rVV10": 732.4, "r²SCAN": 794.72, "PBEsol": 47.21, "LDA": 43.83, "HSE06": 773.84}, {"member": "Si₂SSe (Si and S above, Si and Se below)", "note": "In r²SCAN+rVV10, r²SCAN, PBEsol and LDA another form lies lower. In PBEsol and LDA its energies are single points with 20×20 k-points, which is finer than in most cases. Its own record lists a doubt.", "r²SCAN": 961.85, "PBEsol": 351.44, "LDA": 182.9}], "agreement": {"margin": 0.5, "all methods": {"on_each_member's_sign": {"agree": 2, "disagree": 0}, "on_each_pair's_order": {"agree": 1, "disagree": 0}}, "PBEsol against r²SCAN": {"on_each_member's_sign": {"agree": 2, "disagree": 0}, "on_each_pair's_order": {"agree": 1, "disagree": 0}, "mean_difference": -679.0, "mean_absolute_difference_as_percent_of_the_mean_size": 77.3, "mean_absolute_difference_in_changes_between_members_as_percent_of_their_mean_size": 82.0}, "LDA against r²SCAN": {"on_each_member's_sign": {"agree": 2, "disagree": 0}, "on_each_pair's_order": {"agree": 1, "disagree": 0}, "mean_difference": -765.0, "mean_absolute_difference_as_percent_of_the_mean_size": 87.1, "mean_absolute_difference_in_changes_between_members_as_percent_of_their_mean_size": 16.8}}}, {"quantity": "the energy with no polar shift over the polar form's, on that form's lattice, in meV per cell", "methods_and_checks": ["Plane-wave PAW DFT in VASP, for free-standing layers with static nuclei, each in its method's own structure. Any values in HSE06 or the RPA are instead single points on the r²SCAN+rVV10 structures. Each layer's type of structure is assumed, and it may never have been made in that form. The layer has two puckered planes, in a rectangular cell of 4 atoms. Its polar shift is the metals' along x (armchair), against the chalcogens that they face across the layer. The barrier is the top of the path over the polar form, with that form's lattice held. A free lattice could instead turn its polar axis by way of the form with the shift along the diagonal, which lies far lower. Polarisations, energies and gaps weren't checked against measurements. r²SCAN+rVV10's polar displacements are 21% off those measured in bulk crystals."], "members": [{"member": "SiSe", "note": "In r²SCAN+rVV10, r²SCAN, PBEsol and LDA another form lies lower. In PBEsol and LDA its energies are single points with 20×20 k-points, which is finer than in most cases. Its own record lists a doubt.", "r²SCAN+rVV10": 1114.29, "r²SCAN": 1246.64, "PBEsol": 60.49, "LDA": 56.63, "HSE06": 1144.61}, {"member": "Si₂SSe (Si and S above, Si and Se below)", "note": "In r²SCAN+rVV10, r²SCAN, PBEsol and LDA another form lies lower. In PBEsol and LDA its energies are single points with 20×20 k-points, which is finer than in most cases. Its own record lists a doubt.", "r²SCAN+rVV10": 1302.41, "r²SCAN": 1421.6, "PBEsol": 410.53, "LDA": 195.23, "HSE06": 1331.33}], "agreement": {"margin": 0.5, "all methods": {"on_each_member's_sign": {"agree": 2, "disagree": 0}, "on_each_pair's_order": {"agree": 1, "disagree": 0}}, "r²SCAN against r²SCAN+rVV10": {"on_each_member's_sign": {"agree": 2, "disagree": 0}, "on_each_pair's_order": {"agree": 1, "disagree": 0}, "mean_difference": 126.0, "mean_absolute_difference_as_percent_of_the_mean_size": 10.4, "mean_absolute_difference_in_changes_between_members_as_percent_of_their_mean_size": 7.0}, "PBEsol against r²SCAN+rVV10": {"on_each_member's_sign": {"agree": 2, "disagree": 0}, "on_each_pair's_order": {"agree": 1, "disagree": 0}, "mean_difference": -973.0, "mean_absolute_difference_as_percent_of_the_mean_size": 80.5, "mean_absolute_difference_in_changes_between_members_as_percent_of_their_mean_size": 86.1}, "LDA against r²SCAN+rVV10": {"on_each_member's_sign": {"agree": 2, "disagree": 0}, "on_each_pair's_order": {"agree": 1, "disagree": 0}, "mean_difference": -1080.0, "mean_absolute_difference_as_percent_of_the_mean_size": 89.6, "mean_absolute_difference_in_changes_between_members_as_percent_of_their_mean_size": 26.3}, "HSE06 against r²SCAN+rVV10": {"on_each_member's_sign": {"agree": 2, "disagree": 0}, "on_each_pair's_order": {"agree": 1, "disagree": 0}, "mean_difference": 29.6, "mean_absolute_difference_as_percent_of_the_mean_size": 2.5, "mean_absolute_difference_in_changes_between_members_as_percent_of_their_mean_size": 0.7}}}, {"quantity": "the polar shift along x, in Å", "methods_and_checks": ["Plane-wave PAW DFT in VASP, for free-standing layers with static nuclei, each in its method's own structure. Any values in HSE06 or the RPA are instead single points on the r²SCAN+rVV10 structures. Each layer's type of structure is assumed, and it may never have been made in that form. The layer has two puckered planes, in a rectangular cell of 4 atoms. Its polar shift is the metals' along x (armchair), against the chalcogens that they face across the layer. The barrier is the top of the path over the polar form, with that form's lattice held. A free lattice could instead turn its polar axis by way of the form with the shift along the diagonal, which lies far lower. Polarisations, energies and gaps weren't checked against measurements. r²SCAN+rVV10's polar displacements are 21% off those measured in bulk crystals."], "members": [{"member": "SiSe", "note": "In r²SCAN+rVV10, r²SCAN, PBEsol and LDA another form lies lower. In PBEsol and LDA its energies are single points with 20×20 k-points, which is finer than in most cases. Its own record lists a doubt.", "r²SCAN+rVV10": 0.744, "r²SCAN": 0.79, "PBEsol": 0.286, "LDA": 0.279}, {"member": "Si₂SSe (Si and S above, Si and Se below)", "note": "In r²SCAN+rVV10, r²SCAN, PBEsol and LDA another form lies lower. In PBEsol and LDA its energies are single points with 20×20 k-points, which is finer than in most cases. Its own record lists a doubt.", "r²SCAN+rVV10": 0.799, "r²SCAN": 0.841, "PBEsol": 0.522, "LDA": 0.393}], "agreement": {"margin": 0.01, "all methods": {"on_each_member's_sign": {"agree": 2, "disagree": 0}, "on_each_pair's_order": {"agree": 1, "disagree": 0}}, "r²SCAN against r²SCAN+rVV10": {"on_each_member's_sign": {"agree": 2, "disagree": 0}, "on_each_pair's_order": {"agree": 1, "disagree": 0}, "mean_difference": 0.044, "mean_absolute_difference_as_percent_of_the_mean_size": 5.7, "mean_absolute_difference_in_changes_between_members_as_percent_of_their_mean_size": 7.3}, "PBEsol against r²SCAN+rVV10": {"on_each_member's_sign": {"agree": 2, "disagree": 0}, "on_each_pair's_order": {"agree": 1, "disagree": 0}, "mean_difference": -0.368, "mean_absolute_difference_as_percent_of_the_mean_size": 47.6, "mean_absolute_difference_in_changes_between_members_as_percent_of_their_mean_size": 329.1}, "LDA against r²SCAN+rVV10": {"on_each_member's_sign": {"agree": 2, "disagree": 0}, "on_each_pair's_order": {"agree": 1, "disagree": 0}, "mean_difference": -0.435, "mean_absolute_difference_as_percent_of_the_mean_size": 56.4, "mean_absolute_difference_in_changes_between_members_as_percent_of_their_mean_size": 107.3}}}, {"quantity": "the gap, in eV", "methods_and_checks": ["Plane-wave PAW DFT in VASP, for free-standing layers with static nuclei, each in its method's own structure. Any values in HSE06 or the RPA are instead single points on the r²SCAN+rVV10 structures. Each layer's type of structure is assumed, and it may never have been made in that form. The layer has two puckered planes, in a rectangular cell of 4 atoms. Its polar shift is the metals' along x (armchair), against the chalcogens that they face across the layer. The barrier is the top of the path over the polar form, with that form's lattice held. A free lattice could instead turn its polar axis by way of the form with the shift along the diagonal, which lies far lower. Polarisations, energies and gaps weren't checked against measurements. r²SCAN+rVV10's polar displacements are 21% off those measured in bulk crystals."], "members": [{"member": "SiSe", "note": "In r²SCAN+rVV10, r²SCAN, PBEsol and LDA another form lies lower. In PBEsol and LDA its energies are single points with 20×20 k-points, which is finer than in most cases. Its own record lists a doubt.", "r²SCAN+rVV10": 1.498, "r²SCAN": 1.559, "PBEsol": 0.345, "PBEsol with spin–orbit coupling": 0.333, "LDA": 0.326, "HSE06": 1.919}, {"member": "Si₂SSe (Si and S above, Si and Se below)", "note": "In r²SCAN+rVV10, r²SCAN, PBEsol and LDA another form lies lower. In PBEsol and LDA its energies are single points with 20×20 k-points, which is finer than in most cases. Its own record lists a doubt.", "r²SCAN+rVV10": 1.523, "r²SCAN": 1.534, "PBEsol": 0.519, "PBEsol with spin–orbit coupling": 0.499, "LDA": 0.362, "HSE06": 1.976}], "agreement": {"margin": 0.02, "all methods": {"on_each_member's_sign": {"agree": 2, "disagree": 0}, "on_each_pair's_order": {"agree": 0, "disagree": 1}}, "r²SCAN against r²SCAN+rVV10": {"on_each_member's_sign": {"agree": 2, "disagree": 0}, "on_each_pair's_order": {"agree": 0, "disagree": 1}, "mean_difference": 0.036, "mean_absolute_difference_as_percent_of_the_mean_size": 2.4, "mean_absolute_difference_in_changes_between_members_as_percent_of_their_mean_size": 200.0}, "PBEsol against r²SCAN+rVV10": {"on_each_member's_sign": {"agree": 2, "disagree": 0}, "on_each_pair's_order": {"agree": 1, "disagree": 0}, "mean_difference": -1.08, "mean_absolute_difference_as_percent_of_the_mean_size": 71.4, "mean_absolute_difference_in_changes_between_members_as_percent_of_their_mean_size": 596.0}, "PBEsol with spin–orbit coupling against r²SCAN+rVV10": {"on_each_member's_sign": {"agree": 2, "disagree": 0}, "on_each_pair's_order": {"agree": 1, "disagree": 0}, "mean_difference": -1.09, "mean_absolute_difference_as_percent_of_the_mean_size": 72.5, "mean_absolute_difference_in_changes_between_members_as_percent_of_their_mean_size": 564.0}, "LDA against r²SCAN+rVV10": {"on_each_member's_sign": {"agree": 2, "disagree": 0}, "on_each_pair's_order": {"agree": 1, "disagree": 0}, "mean_difference": -1.17, "mean_absolute_difference_as_percent_of_the_mean_size": 77.2, "mean_absolute_difference_in_changes_between_members_as_percent_of_their_mean_size": 44.0}, "HSE06 against r²SCAN+rVV10": {"on_each_member's_sign": {"agree": 2, "disagree": 0}, "on_each_pair's_order": {"agree": 1, "disagree": 0}, "mean_difference": 0.437, "mean_absolute_difference_as_percent_of_the_mean_size": 28.9, "mean_absolute_difference_in_changes_between_members_as_percent_of_their_mean_size": 128.0}}}]}